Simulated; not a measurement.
{"formula": "PbP7", "space_group": "P2_1/c", "property": "large polarons", "method": {"name": "r²SCAN, by Fröhlich's model and Feynman's solution of it, from the band masses, the Born charges and the vibrations at Γ", "program": "dft", "known_error": "In our tests on six simple semiconductors and halides, the electrons' coupling lay within 20% of the value that follows from measurements in five (listed by Devreese, arXiv:cond-mat/0004497) and was half of it in CuCl (whose measured phonon we took from memory), and holes, edges of d or f bands and compounds of Pb, Bi or Po weren't tested."}, "notes": ["Spin–orbit coupling is left out. Where an edge is made of the levels of Pb, other than s levels, it can change that carrier's mass severalfold, and the other values change with the mass.", "Masses are in electron masses, at the polar phonons' energy from each band edge, and α is the Fröhlich coupling. The model leaves out short-range forces, which can trap a carrier whatever its α.", "Here k is in the reciprocal vectors of the cell that is given.", "The remaining notes are on the crystal's structure and ground state.", "With spin–orbit coupling a gap in r²SCAN is usually too narrow, so it needn't be nearer the real one than the gap without."], "caution": "Some of these results are doubtful; see the notes after them.", "structure": {"cell": {"a": 9.772, "b": 6.874, "c": 12.757, "beta": 122.73}, "sites": [["Pb", "4e", 0.1979, 0.0182, 0.4368], ["P", "4e", 0.0397, 0.098, 0.8213], ["P", "4e", 0.0507, 0.0857, 0.0868], ["P", "4e", 0.2648, 0.571, 0.4032], ["P", "4e", 0.2954, 0.5499, 0.6882], ["P", "4e", 0.3616, 0.0694, 0.8002], ["P", "4e", 0.4004, 0.0845, 0.0878], ["P", "4e", 0.4134, 0.1215, 0.361]], "relaxed_in": "r²SCAN", "starting_structure": "a calculated one from the Materials Project"}, "values": {"electron_frohlich_coupling": null, "electron_polaron_binding_meV": null, "electron_polaron_mass_m_e": null, "hole_frohlich_coupling": null, "hole_polaron_binding_meV": null, "hole_polaron_mass_m_e": null, "mean_longitudinal_polar_phonon_meV": null}, "ground_state": {"method": "r²SCAN", "program": "dft", "energy_above_hull_meV_per_atom": 0, "magnetic_order": "none"}, "notes_on_the_results": {"notes": ["A polar vibration is so soft that the coupling depends on small errors in the forces. The lowest polar one lies at 34 cm⁻¹, and its kinetic energy is 61% Pb and 39% P. Adding (2.5 meV)² to the square of each vibration's energy changes the coupling by more than our limit of 8%.", "ε∞ is 11.90 and ε₀ is 21.2, and 1/ε∞ − 1/ε₀, as a mean over directions, is 0.0341. The longitudinal polar modes that screen most lie between 5 and 26 meV. One mean stands for them only roughly. Of all this, only ε∞ counts as a value.", "Electrons, at Γ: the conductivity mass is 0.71, and α uses ⟨√m⟩² = 1.1. Summed over the polar modes, α is 1.51, and with a mean phonon of 9 meV the length √(ħ/2mω) is 19.5 Å. The polaron is bound by 14.1 meV, and its mass is 1.2. With the band's anisotropy, the coupling is taken to add to the polaron's mass as α = 2.57 would in a round band. By direction and band, the masses run from about 0.21 to 4.2 or more, so one mass stands for them only roughly. None of these numbers for the electrons counts as a value, since they rest on that soft vibration.", "Holes, at the zone-boundary point k = (0.5, 0, 0): the conductivity mass is 0.46, and α uses ⟨√m⟩² = 0.53. Summed over the polar modes, α is 1.03, and with a mean phonon of 9 meV the length √(ħ/2mω) is 28.5 Å. The polaron is bound by 9.2 meV, and its mass is 0.57. With the band's anisotropy, the coupling is taken to add to the polaron's mass as α = 1.18 would in a round band. By direction and band, the masses run from about 0.24 to 1.2 or more, so one mass stands for them only roughly. None of these numbers for the holes counts as a value, since they rest on that soft vibration.", "With so narrow a calculated gap, ε∞ and a light band's mass can be far off, and the polarons' values with them.", "The remaining notes are on the crystal's structure and ground state.", "Another structure of this formula, one built by analogy in space group P1, is large and not calculated here, and lies about 8 meV per atom below the crystal by learned potentials' estimate. That is too little for an estimate to count, so the energy above the hull may be too low. The estimate rests on a structure that a learned potential relaxed, and DFT didn't.", "Spin–orbit coupling narrows the gap in r²SCAN little, if at all. In our tests on such compounds of Pb, Bi or Po, that gap was typically 20 to 30% narrower than HSE06's, which may itself be too wide."]}, "run_times": {"this_property": ["r²SCAN DFPT Γ-point phonons, permittivity and Born charges with their ground state (32 atoms, 36 k-points, further k-points of its own for the field's response): 4.9 min on 16 vCPUs (Intel Xeon).", "r²SCAN DFPT Γ-point phonons with their ground state (32 atoms, 147 k-points): 16 min on 16 vCPUs (Intel Xeon).", "r²SCAN single point with band energies, 2 runs (32 atoms, 18 k-points, bands at 105 k-points): 38 to 41 s each on 16 vCPUs (Intel Xeon).", "Together these used 5.9 vCPU-hours."]}}